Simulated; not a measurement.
{"material": "amorphous SiO₂/largely crystalline HfO₂ with an oxide layer of 50% Al and 50% Ge", "family": "dipole layers between amorphous silica and largely crystalline hafnia", "design": {"dopant": "Ge", "codopant": "Al", "share": 50}, "added_cations_1e14_per_cm2": {"Al": 3.63, "Ge": 3.63}, "method": "Learned potentials made this structure. NEP89 quenched the two films, and PET-MAD relaxed them, and then, with every mass set to 25 u, melted the middle of the stack at 5000 K, held it at 3200 K for 4.5 ps, cooled it to 1400 K in 9 ps and then to 100 K, and relaxed it. r²SCAN at 500 eV (PAW, Γ point, dipole correction) then relaxed it for up to 12 steps, towards 0.12 eV/Å. Atoms tagged 0 stayed where the potentials put them, and those tagged 2 moved as one body. The undoped stacks' and crystalline oxides' values were calculated beforehand in the DFT code, with the same PAW files. A threshold shift is the vacuum step of a blank, which is the same stack with a layer of HfO₂, less this stack's.", "check_against_measurements": "This method missed its check: for six elements, differences between mean shifts were 0.32 V off, where 0.25 was allowed and predicting no change gives 0.44. That supports a large change's direction, and not its size. The other quantities are unchecked. Measured with Al alone, in other stacks: +40 mV for each 10¹⁴/cm² (Suarez-Segovia et al., IEEE Electron Device Letters), and +0.12 V for 0.56 nm of its oxide (Zheng et al., IEEE Transactions on Electron Devices, 2022). No measured shift was compared for Ge.", "limits": "There is no silicon channel, gate metal or fixed charge, and the layer was put at the interface by hand. The potentials have no explicit long-range electrostatics. PET-MAD's energies favour large dipoles more than r²SCAN's do, so it probably exaggerates differences between layers. The slab's free faces can set its gap. The melt's height is fixed by an assumed volume for each oxide, which the added thickness mostly repeats.", "note": "This is one small glass. Its step scatters from glass to glass by 0.6 to 1.2 V, depending on the layer, so only the mean of many is a prediction. A state's shares are as the DFT code divides it among the atoms, and another division would give other shares.", "zero_of_the_shifts": "The blank only adds HfO₂ to HfO₂, which should shift nothing, yet its vacuum step lies 0.26 ± 0.05 V from that of the stack with no layer, for an unknown cause. So the zero of these shifts is unsure by about that much, and those from the blank were mostly more negative than the measured ones.", "threshold_shift_of_all_cells_V": {"mean": 0.237, "standard_error": 0.084, "cells": 124, "mean_from_the_stack_with_no_layer": 0.502}, "r2SCAN": {"vacuum_step_hafnia_less_silica_eV": -2.242, "slab_gap_eV": 3.668, "highest_filled_state_shares": {"O": 0.96, "Si": 0.0, "Hf": 0.04, "Ge": 0.0, "Al": 0.0}, "lowest_empty_state_shares": {"O": 0.47, "Si": 0.0, "Hf": 0.53, "Ge": 0.0, "Al": 0.0}, "threshold_shift_V": 0.567, "largest_force_left_eV_per_angstrom": 0.08, "dopants": {"Al": {"effective_coordination_number": 4.13, "oxygen_bond_angstrom": 1.777, "share_of_its_oxygens_on_Si": 0.43, "share_of_its_oxygens_on_Hf": 0.5}, "Ge": {"effective_coordination_number": 3.97, "oxygen_bond_angstrom": 1.738, "share_of_its_oxygens_on_Si": 0.38, "share_of_its_oxygens_on_Hf": 0.44}}, "Si_O_Si_bridges": 40, "oxygens_on_one_Si": 16, "O_O_bonds": 0}, "structure_from_the_learned_potentials": {"cell_angstrom": [10.5, 10.5, 29.0], "elements": "O O O Si O O O Si Si Si O O O O Si O O O O O O O O O O Si Si O O O Si Si O Si O O Si O O O Si Si Si O Si O O Si O O O O O O O O Si O Si O O Si Si O Si O Si Si O Si O O O Hf O O Hf O O Hf O O O Hf O O Hf Hf Hf O O Hf Hf O O O Hf Hf O O O O O O O Hf O Hf Hf Hf O O O O O O O Hf O O Hf O O Hf O Hf O O O Hf Hf O Hf O O O O O O O O Hf Hf O O Ge O O O Al Ge O Al O Ge O O O O O O Al O Ge O Al", "tags": "1001110110101101100000101001101011100010000010100111001000101100001101112212211111121222211122112122221221111212122211112211211111112121122221211111111111111111111111", "positions_angstrom": [[9.025, 0.795, 12.644], [8.244, 7.063, 5.205], [1.873, 1.411, 7.024], [2.67, 9.73, 16.678], [5.992, 2.176, 13.443], [2.675, 6.264, 10.091], [1.326, 9.439, 7.293], [7.516, 6.147, 10.978], [0.15, 3.063, 9.422], [7.905, 9.722, 8.5], [3.248, 2.019, 14.165], [9.821, 8.393, 6.483], [9.022, 5.939, 11.563], [10.336, 2.212, 10.745], [4.308, 3.884, 6.413], [0.637, 10.314, 11.489], [8.338, 3.419, 12.581], [9.495, 9.501, 8.83], [7.973, 9.884, 5.289], [5.726, 4.216, 5.69], [7.394, 2.097, 5.557], [3.8, 10.243, 7.518], [6.474, 8.691, 15.34], [7.485, 3.846, 7.606], [7.42, 5.833, 9.397], [7.238, 3.66, 5.994], [0.405, 1.994, 6.773], [1.776, 3.422, 9.369], [7.307, 7.714, 11.173], [1.698, 5.361, 7.76], [1.681, 5.066, 16.025], [2.68, 9.256, 8.141], [4.107, 3.801, 10.674], [2.118, 9.744, 11.306], [4.725, 8.098, 10.694], [7.784, 0.582, 7.619], [1.443, 4.853, 6.229], [3.001, 4.612, 5.719], [2.507, 0.608, 17.543], [8.394, 4.509, 5.215], [8.338, 4.94, 8.464], [3.43, 1.327, 7.414], [1.965, 6.646, 8.699], [0.536, 7.417, 8.756], [6.194, 8.822, 10.933], [4.382, 4.26, 8.017], [9.564, 4.284, 9.365], [0.031, 8.687, 7.886], [7.431, 8.528, 7.462], [2.484, 9.758, 9.712], [3.827, 6.147, 12.32], [6.147, 9.627, 12.361], [0.649, 3.451, 6.137], [0.347, 5.81, 5.426], [6.821, 9.744, 9.736], [4.195, 2.248, 6.326], [9.213, 5.822, 5.741], [9.158, 5.789, 7.368], [0.626, 3.096, 14.124], [9.852, 1.128, 5.893], [2.242, 8.192, 11.744], [10.435, 1.183, 11.977], [8.248, 0.815, 6.066], [3.086, 7.684, 8.08], [8.273, 8.459, 6.046], [10.147, 2.132, 8.169], [3.406, 7.226, 11.2], [3.476, 3.448, 9.258], [3.798, 1.894, 8.886], [3.265, 0.408, 13.983], [9.883, 2.424, 14.92], [0.219, 5.871, 16.008], [9.17, 1.01, 21.519], [5.247, 9.847, 22.22], [1.59, 3.598, 15.332], [3.973, 2.704, 23.418], [5.446, 6.168, 21.907], [0.263, 4.503, 13.358], [9.527, 7.755, 21.091], [2.406, 4.521, 19.647], [2.959, 9.538, 19.67], [7.672, 3.248, 15.65], [6.482, 4.331, 17.99], [2.866, 7.73, 23.164], [5.483, 0.81, 17.961], [1.078, 4.38, 21.725], [5.34, 2.634, 21.877], [7.8, 0.968, 23.056], [0.409, 6.376, 21.707], [0.516, 10.28, 19.544], [1.466, 8.738, 17.175], [6.88, 0.377, 19.378], [2.626, 4.383, 23.027], [3.427, 9.685, 23.613], [8.928, 3.748, 21.184], [6.998, 6.96, 20.86], [0.008, 2.578, 21.984], [2.398, 0.955, 19.512], [6.046, 8.116, 22.709], [6.895, 5.955, 23.405], [3.833, 4.287, 21.382], [6.361, 4.353, 21.5], [3.987, 8.779, 17.048], [8.76, 9.488, 23.018], [1.172, 8.325, 22.255], [7.913, 1.969, 13.796], [3.422, 2.824, 18.951], [4.194, 8.094, 19.345], [7.899, 3.779, 19.4], [8.021, 7.589, 22.579], [9.416, 8.347, 15.054], [9.169, 2.637, 23.537], [3.052, 0.014, 12.42], [1.495, 2.713, 23.59], [1.597, 6.139, 23.468], [1.15, 0.721, 22.049], [4.781, 0.086, 14.492], [7.804, 7.82, 19.205], [8.333, 5.654, 14.305], [6.117, 2.573, 19.811], [10.258, 9.818, 21.456], [3.9, 7.757, 21.506], [3.58, 6.125, 19.462], [5.122, 2.68, 17.982], [6.184, 0.024, 23.795], [6.888, 4.991, 16.15], [5.642, 9.337, 20.163], [9.828, 0.117, 17.035], [8.524, 5.754, 19.274], [10.135, 5.771, 18.078], [9.024, 2.119, 16.751], [8.266, 6.34, 16.759], [7.932, 4.281, 22.903], [1.7, 4.838, 17.659], [6.464, 0.906, 21.491], [0.787, 5.901, 19.755], [7.407, 9.411, 17.865], [6.694, 2.72, 23.386], [9.325, 6.013, 22.915], [3.85, 0.908, 21.542], [4.051, 5.996, 23.426], [8.244, 9.499, 16.084], [2.726, 1.104, 23.188], [5.395, 6.244, 15.637], [7.848, 0.8, 15.518], [9.111, 4.884, 12.915], [5.002, 3.353, 16.063], [8.163, 1.832, 18.576], [5.89, 7.408, 18.206], [9.302, 6.682, 15.333], [0.146, 9.429, 18.061], [6.413, 5.297, 11.736], [5.404, 7.807, 16.541], [4.293, 7.928, 13.998], [5.491, 9.129, 13.899], [1.194, 2.503, 20.117], [9.718, 7.936, 18.229], [2.386, 10.117, 15.11], [9.441, 3.839, 17.856], [8.326, 9.588, 20.137], [2.754, 5.957, 15.303], [4.823, 4.712, 11.911], [4.629, 4.452, 13.681], [4.746, 2.856, 14.415], [0.956, 1.934, 13.043], [4.112, 6.177, 14.25]]}, "structure_after_r2SCAN": {"cell_angstrom": [10.5, 10.5, 29.0], "elements": "O O O Si O O O Si Si Si O O O O Si O O O O O O O O O O Si Si O O O Si Si O Si O O Si O O O Si Si Si O Si O O Si O O O O O O O O Si O Si O O Si Si O Si O Si Si O Si O O O Hf O O Hf O O Hf O O O Hf O O Hf Hf Hf O O Hf Hf O O O Hf Hf O O O O O O O Hf O Hf Hf Hf O O O O O O O Hf O O Hf O O Hf O Hf O O O Hf Hf O Hf O O O O O O O O Hf Hf O O Ge O O O Al Ge O Al O Ge O O O O O O Al O Ge O Al", "tags": "1001110110101101100000101001101011100010000010100111001000101100001101112212211111121222211122112122221221111212122211112211211111112121122221211111111111111111111111", "positions_angstrom": [[9.1, 0.79, 12.665], [8.244, 7.063, 5.205], [1.873, 1.411, 7.024], [2.71, 9.661, 16.64], [6.047, 2.173, 13.424], [2.671, 6.266, 10.094], [1.326, 9.439, 7.293], [7.536, 6.117, 10.982], [0.152, 3.066, 9.416], [7.905, 9.722, 8.5], [3.297, 1.962, 14.18], [9.821, 8.393, 6.483], [9.058, 5.941, 11.538], [10.346, 2.212, 10.738], [4.308, 3.884, 6.413], [0.692, 10.323, 11.497], [8.44, 3.416, 12.598], [9.495, 9.501, 8.83], [7.973, 9.884, 5.289], [5.726, 4.216, 5.69], [7.394, 2.097, 5.557], [3.8, 10.243, 7.518], [6.544, 8.659, 15.312], [7.485, 3.846, 7.606], [7.425, 5.845, 9.395], [7.238, 3.66, 5.994], [0.405, 1.994, 6.773], [1.776, 3.428, 9.361], [7.279, 7.67, 11.224], [1.698, 5.361, 7.76], [1.764, 5.069, 15.998], [2.68, 9.256, 8.141], [4.106, 3.805, 10.661], [2.16, 9.73, 11.31], [4.728, 8.107, 10.67], [7.784, 0.582, 7.619], [1.443, 4.853, 6.229], [3.001, 4.612, 5.719], [2.54, 0.538, 17.506], [8.394, 4.509, 5.215], [8.338, 4.94, 8.464], [3.43, 1.327, 7.414], [1.965, 6.646, 8.699], [0.536, 7.417, 8.756], [6.204, 8.801, 10.927], [4.382, 4.26, 8.017], [9.561, 4.282, 9.363], [0.031, 8.687, 7.886], [7.431, 8.528, 7.462], [2.504, 9.747, 9.716], [3.904, 6.153, 12.298], [6.176, 9.625, 12.345], [0.649, 3.451, 6.137], [0.347, 5.81, 5.426], [6.844, 9.719, 9.745], [4.195, 2.248, 6.326], [9.213, 5.822, 5.741], [9.158, 5.789, 7.368], [0.714, 3.119, 14.094], [9.852, 1.128, 5.893], [2.273, 8.181, 11.76], [10.493, 1.196, 11.971], [8.248, 0.815, 6.066], [3.086, 7.684, 8.08], [8.273, 8.459, 6.046], [10.147, 2.132, 8.169], [3.428, 7.221, 11.188], [3.473, 3.447, 9.249], [3.798, 1.894, 8.886], [3.33, 0.358, 13.973], [9.996, 2.439, 14.921], [0.285, 5.834, 16.0], [9.165, 0.921, 21.484], [5.241, 9.758, 22.185], [1.717, 3.619, 15.27], [3.967, 2.615, 23.383], [5.44, 6.079, 21.873], [0.341, 4.534, 13.345], [9.519, 7.66, 21.064], [2.475, 4.446, 19.604], [3.005, 9.463, 19.616], [7.761, 3.216, 15.629], [6.543, 4.268, 17.956], [2.861, 7.641, 23.129], [5.522, 0.735, 17.933], [1.073, 4.291, 21.69], [5.334, 2.545, 21.842], [7.794, 0.879, 23.021], [0.403, 6.288, 21.672], [0.554, 10.193, 19.53], [1.509, 8.667, 17.135], [6.927, 0.309, 19.348], [2.62, 4.294, 22.992], [3.422, 9.596, 23.578], [8.924, 3.653, 21.155], [6.985, 6.877, 20.814], [0.002, 2.49, 21.95], [2.43, 0.876, 19.477], [6.04, 8.027, 22.674], [6.889, 5.866, 23.37], [3.827, 4.198, 21.347], [6.355, 4.264, 21.466], [4.026, 8.71, 17.013], [8.755, 9.4, 22.983], [1.166, 8.236, 22.22], [7.968, 1.968, 13.781], [3.47, 2.74, 18.917], [4.242, 8.021, 19.287], [7.945, 3.712, 19.341], [8.016, 7.5, 22.544], [9.49, 8.312, 15.089], [9.163, 2.548, 23.502], [3.123, -0.008, 12.404], [1.49, 2.624, 23.555], [1.591, 6.05, 23.434], [1.145, 0.632, 22.014], [4.849, 0.055, 14.486], [7.837, 7.729, 19.178], [8.396, 5.652, 14.287], [6.167, 2.488, 19.775], [10.252, 9.729, 21.421], [3.894, 7.668, 21.471], [3.689, 6.027, 19.437], [5.177, 2.606, 17.952], [6.178, -0.064, 23.76], [6.957, 4.946, 16.122], [5.67, 9.254, 20.13], [9.9, 0.068, 17.024], [8.592, 5.682, 19.267], [10.202, 5.706, 18.061], [9.118, 2.069, 16.716], [8.341, 6.27, 16.762], [7.927, 4.192, 22.868], [1.785, 4.801, 17.624], [6.458, 0.817, 21.456], [0.863, 5.838, 19.735], [7.477, 9.353, 17.85], [6.688, 2.631, 23.351], [9.319, 5.924, 22.88], [3.844, 0.819, 21.507], [4.046, 5.907, 23.392], [8.303, 9.472, 16.071], [2.72, 1.015, 23.153], [5.477, 6.197, 15.576], [7.951, 0.773, 15.48], [9.19, 4.9, 12.895], [5.087, 3.298, 16.035], [8.191, 1.766, 18.517], [5.944, 7.355, 18.136], [9.368, 6.648, 15.335], [0.199, 9.355, 18.035], [6.473, 5.214, 11.744], [5.446, 7.759, 16.477], [4.348, 7.912, 14.014], [5.553, 9.101, 13.881], [1.226, 2.417, 20.092], [9.779, 7.863, 18.234], [2.441, 10.047, 15.072], [9.526, 3.768, 17.86], [8.358, 9.5, 20.12], [2.828, 5.994, 15.308], [4.857, 4.686, 11.894], [4.614, 4.414, 13.656], [4.781, 2.823, 14.39], [1.03, 1.972, 12.999], [4.17, 6.156, 14.218]]}, "run_times": ["melt and quench of 2 cells with the learned potential PET-MAD, 64 runs (166 atoms): 2,075 to 5,449 s each on 4 vCPUs (AMD EPYC, Intel Xeon).", "r²SCAN relaxation, 128 runs (166 atoms): 101 to 726 s each on 16 vCPUs (AMD EPYC, Intel Xeon).", "HSE06 single point, 4 runs (166 atoms): 355 to 490 s each on 16 vCPUs (AMD EPYC)."]}